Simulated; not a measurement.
{"formula": "Mn2VAl", "space_group": "P4/mmm", "property": "electric field gradients and quadrupole couplings", "method": {"name": "r²SCAN", "program": "dft", "known_error": "In our tests on 74 crystals, none a known magnet or with a U, 83 quadrupole couplings lay typically 10% from the measured ones, but small ones can be far off, and in four salts with nearly degenerate d orbitals Fe's Mössbauer splittings were mostly 1.6 to 3 times too large."}, "notes": ["The gradients are for atoms at rest. Vzz is the tensor's principal value of largest size. A coupling is the size of eQVzz/h, for the isotope's tabulated quadrupole moment Q (Stone, IAEA, INDC(NDS)-0833, 2021).", "The gradients are those of the magnetic state, whose order, uneven filling of the orbitals or slight distortion can give a site a gradient or an asymmetry that the structure's symmetry forbids. Where it makes a site's atoms differ, the largest is given. An NQR line leaves out the hyperfine field of that order, which would split it.", "The remaining notes are on the crystal's structure and ground state.", "r²SCAN can give a metal moments that are too large, or that the real one lacks, and can choose the wrong order.", "r²SCAN's large moments on Mn made several metals' volumes over 5% too large in our tests."], "caution": "Some of these results are doubtful; see the notes after them.", "structure": {"cell": {"a": 4.256, "c": 3.073}, "sites": [["Mn", "2e", 0, 0.5, 0.5], ["V", "1a", 0, 0, 0], ["Al", "1c", 0.5, 0.5, 0]], "relaxed_in": "r²SCAN", "starting_structure": "a calculated one from the Open Quantum Materials Database"}, "values": {"sites": {"Mn": {"Vzz_1e21_V_per_m2": -1.61, "asymmetry": 0.85, "isotope": "55Mn", "quadrupole_coupling_size_MHz": 12.8, "highest_NQR_line_MHz": 3.47}, "V": {"Vzz_1e21_V_per_m2": -0.25, "asymmetry": 0.0, "isotope": "51V", "quadrupole_coupling_size_MHz": 0.314, "highest_NQR_line_MHz": 0.067}, "Al": {"Vzz_1e21_V_per_m2": 1.13, "asymmetry": 0.0, "Vzz_axis": "along c", "isotope": "27Al", "quadrupole_coupling_size_MHz": 4.01, "highest_NQR_line_MHz": 1.2}}}, "ground_state": {"method": "r²SCAN", "program": "dft", "energy_above_hull_meV_per_atom": 22, "magnetic_order": "ferrimagnetic"}, "notes_on_the_results": {"notes": ["By Löwdin's projections, Al's p orbital along the axis of Vzz holds 0.84 electrons, and the two across it 1.03 each on average. These counts move charge from anions to cations, so they compare only between sites with like neighbours, and to about 0.03 electron. In our tests an imbalance of under 0.2 electron followed the gradient poorly.", "At Mn and V, a coarser mesh of k-points may change the gradient by up to a quarter, or by 0.04 × 10²¹ V/m² where it is small.", "Where the asymmetry is near 1, Vzz's sign and axis say little.", "The remaining notes are on the crystal's structure and ground state.", "The crystal lies 22 meV per atom above another structure of this formula, one from the Materials Project in space group Fm-3m."]}, "run_times": {"this_property": ["r²SCAN single point with electric field gradients, 2 runs (4 atoms, spin-polarised): 36 s (17,576 k-points) and 48 s (7,056 k-points) on 16 vCPUs.", "r²SCAN single point (4 atoms, 3,630 k-points, spin-polarised): 40 s on 4 vCPUs (AMD EPYC).", "Together these used 25 vCPU-minutes."]}}